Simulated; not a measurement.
{"formula": "Ti", "space_group": "R-3m", "property": "orbital make-up of the electronic states", "method": {"name": "r²SCAN, with Löwdin's projections of the states", "program": "our DFT code", "known_error": "In our tests on 61 crystals, our DFT code and VASP agreed within 0.05 eV on a centre and 1 point on a share nine times in ten, but another choice of orbitals often changes a share by 10 to 60% of itself, and typically moves a centre by 0.1 eV, or by 0.3 for an early metal's d and 0.7 for a metal's p."}, "notes": ["Our DFT code projects the states on free atoms' orbitals, made orthogonal by Löwdin's method, and our own script averages over energy, so counts and shares are approximate.", "A shell's centre is the mean energy of the middle 80% of its filled states, over all its element's atoms, and its marks are the means around their 10% and 90% points. Its count includes its share of the bonds, so a formally empty shell has one too.", "Energies are from the Fermi level, and states are counted down to −17 eV. A shell may have gaps between its marks, so its centre is a mean and needn't be a level. Weight in a distant band can pull a mark far out, and the centre too.", "Densities of states are of both spins, and are converged to about 5%, except beside narrow peaks and in dips. Those at the Fermi level are averaged over about 0.1 eV, so beside a steep edge they take in its tail.", "The rest of the states lies in shells that aren't named, such as most elements' outer s, or in no orbital, as between the atoms. Most metals' empty p shells aren't projected on, so their neighbours' counts and shares take in part of that weight."], "caution": "The crystal's structure or ground state is in some doubt; see the notes after the results.", "structure": {"cell": {"a": 2.927, "c": 21.057}, "sites": [["Ti", "3a", 0, 0, 0], ["Ti", "6c", 0, 0, 0.2229]], "relaxed_in": "r²SCAN", "starting_structure": "a calculated one from the Open Quantum Materials Database"}, "values": {"filled_shells": {"Ti 3d": {"electrons_per_atom": 2.9, "centre_eV": -1.31, "lower_mark_eV": -2.6, "upper_mark_eV": -0.3}}, "states_at_the_fermi_level_per_eV_per_atom": 1.03, "mean_states_per_eV_per_atom_in_ranges_from_the_fermi_level": {"−1.5 to 0 eV": 1.32, "−0.3 to 0 eV": 0.92, "0 to 0.3 eV": 1.32, "0 to 1.5 eV": 1.8}, "shares_at_the_fermi_level_percent": {"Ti 3d": 90, "the rest": 10}, "states_at_the_fermi_level_per_eV_per_atom_of_its_element": {"Ti 3d": 0.93}}, "ground_state": {"method": "r²SCAN", "program": "our DFT code", "energy_above_hull_meV_per_atom": 49, "magnetic_order": "none"}, "notes_on_the_results": {"notes": ["Within 1.5 eV of the Fermi level the density of states, per eV and atom and averaged over about 0.1 eV, is highest (2.70) at +1.25 eV. Within 1.5 eV of the Fermi level it is lowest (0.91) at −0.20 eV.", "The remaining notes are on the crystal's structure and ground state.", "The crystal lies 49 meV per atom above another structure of this formula, one from the Materials Project in space group P6/mmm."]}, "run_times": {"this_property": ["Our DFT code, r²SCAN single point with density of states (3 atoms, 14×14×14 k-mesh, 26×26×26 k-mesh for the density of states): 13 s on 16 vCPUs (AMD EPYC)."]}}